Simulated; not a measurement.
{"fragment": "WCl5", "formula": "WCl5", "covered_by": "CH3*, 6 in the cell, or 4.8 a nm²", "face": "tetragonal WSi₂(112)", "about": "Part of a network of reactions for the thermal atomic layer deposition of WSi2 on itself. The slab was cut from the crystal at rev-vdW-DF2's lattice (a = 3.226, c = 7.858 Å), and is 8.4 Å thick, with its lowest 57% of atoms held and Si outermost. In rev-vdW-DF2 it had the lowest surface energy of 19 endings of 9 low-index faces that aren't polar, each in its smallest cell, at chemical potentials midway between those of the film's equilibria with its two neighbouring solids. In rev-vdW-DF2's tests of this slab with Cl, CO and an adatom, a finer k-mesh than the energies' moved an energy of adsorption by up to 0.005 eV (0.3%), a wider cell (where the site was the same) by 0.04 eV (2.4%), and more held layers by 0.09 eV (5.5%), where the percentages are of those energies' mean size. Its outer atoms shift off their symmetric places, in patterns that lie within 0.02 eV a cell of one another. The film is taken to be this form of the crystal, though it may grow in another, or be amorphous.", "method": "Plane-wave PAW DFT in our DFT code. rev-vdW-DF2 made the structures and vibrations, from starts that learned potentials proposed, and r²SCAN+rVV10, optB88-vdW and RPBE are single points on those structures. optB88-vdW is close kin to rev-vdW-DF2, so their agreement shows little. RPBE has no dispersion, so it binds large fragments too weakly, to the slab and to each other. A star marks what is adsorbed. Energies are electronic, with no zero-point energy unless they say so. PET-MAD ran with D3 dispersion. The slab is W24Si60, with its lowest 48 atoms held, in a cell of 1.24 nm² by 30 Å, with a dipole correction. Its k-mesh is 2×2 shifted for structures and 3×3 for energies, which are extrapolated from a Gaussian smearing of 0.2 eV. Each energy had a search for lower electronic states. rev-vdW-DF2's also tested for a magnet, and the other methods have spin only where it found one. In a bond or a structure the slab's atoms are marked (s) and the layer's (l), and z is from the slab's highest atom under the layer alone. Atoms count as bonded within 1.22 times the sum of their covalent radii plus 0.1 Å, and hollows of different stacking aren't told apart. Wavenumbers are with the slab held still, so by the reduced mass the stretch of a bond to one of its atoms is too low, by up to about half where that atom is much the lighter. The layer is held still too, so the stretch of a heavy atom's bond to one of its light atoms can be several times too low. The layer's copies are spectators, and whatever the equation names is added to them. Every structure has that same count, which stay whole on the slab but are arranged anew, and its energy is taken against the layer alone, as its own search arranged it, which needn't be the lowest way. What is added can squeeze the spectators into the rest of a small cell, which can cost more than on a wide face at this coverage. Only a metal atom that is added, bare or in a complex, may bond to spectators, and not if one of its ligands is their like. Any other bond to one counts as another species, and so as another step. Whether such a layer would form, or last at a process's temperature, isn't tested here.", "the_layer_alone_in_rev-vdW-DF2": {"copies_by_their_bonds": {"C to 1 Si": 6}}, "known_errors": ["Against 9 binding energies of H, O and small molecules on Ru, Rh and Ir, derived from measurements, the mean absolute error was 0.33 eV (29% of the mean size) in rev-vdW-DF2, 0.49 (43%) in r²SCAN+rVV10, 0.33 (29%) in optB88-vdW and 0.29 (25%) in RPBE. In rev-vdW-DF2, all of them were too strong. RPBE's error is mostly that of NH₃ and two alkanes, which it binds too weakly or not at all. In rev-vdW-DF2, 7 differences between them of over 0.2 eV (0.61 on average) were 25% off, and 100% had the right sign. So rev-vdW-DF2 missed our pass mark (0.2 eV and 25%, with differences under 50% off and 85% right in sign). Trends between faces are barely tested. No measured case had a halogen, a precursor or a large ligand, or was on Mo or a compound.", "In all 26 whole reactions that were checked against tabulated enthalpies (of metal halides, carbonyls and RuO₄), all four methods put the way from the gaseous precursor to the film too far uphill, by a mean 1.6 to 1.9 eV a molecule (47% to 57% of the mean size). Their spread doesn't show this error, and how it's shared among the steps is unknown.", "That check is of clean faces. Among spectators only two values were checked, water's binding among O on Ru and CO's barrier to burning among O on Rh (with 0.44 of a layer, against the measured 0.5), and the mean absolute error was 0.18 eV (20% of the mean size) in rev-vdW-DF2, 0.33 (37%) in r²SCAN+rVV10, 0.18 (21%) in optB88-vdW and 0.27 (30%) in RPBE. These are too few for a pass.", "A lower arrangement may exist. A fragment that is no step's reactant has seldom had such a start.", "Of 161 random states and tops on covered faces, a search twice as long from another seed found one lower by over 0.1 eV for 29 (18%), by 1.12 eV at most, and only a higher one for 25. It found one for 1 of the 2 that had none.", "In 14 random cases with no spin in the narrower cells, VASP's r²SCAN+rVV10 gave the saddles' heights over their two ends within 0.008 eV of this program's on average (1.0% of their mean size), and 0.04 eV at worst."], "search": "The learned potential PET-MAD relaxed 56 starts, and then 48 changes to the lowest. The starts brought the free molecule down onto the layer or into a hole in it, or took its poses from the clean face, so a lower form may lie behind a barrier. Some were set aside, as one of the slab's atoms left its site (1 start). Another learned potential relaxed the lowest again. DFT relaxed 6 of the proposed structures.", "reaction": "WCl5(g) → WCl5*", "its_energy_eV": {"covered": {"rev-vdW-DF2": -0.64, "r²SCAN+rVV10": -0.71, "optB88-vdW": -0.83, "RPBE": 0.17, "range": "1.00 eV, 170% of their mean size (0.19 eV without RPBE)", "signs": "differ, but only by RPBE's"}, "clean": {"rev-vdW-DF2": -2.9, "r²SCAN+rVV10": -3.2, "optB88-vdW": -2.88, "RPBE": -1.32}}, "rise_from_the_clean_face_eV": {"rev-vdW-DF2": 2.25, "r²SCAN+rVV10": 2.49, "optB88-vdW": 2.05, "RPBE": 1.48, "range": "1.01 eV, 49% of their mean size (0.44 eV without RPBE)", "signs": "agree"}, "entrance": "PET-MAD pressed the molecule through the layer onto the slab and lifted it off in several ways, and DFT relaxed only the highest point of the lowest one or two, with the height of its centre held and springs that keep its bonds from stretching far, which can raise it. A point whose layer then moved by over 0.8 Å is passed over, so the easiest way in may be lower. It lay 4.5 Å from the slab, and at 0.35 eV against the free molecule in rev-vdW-DF2. It was still 1.7 Å above the layer there, so that energy probably comes from bending the molecule or rearranging the layer, which weren't told apart. It may be a real cost of getting ready to bind, or may be the search's. The layer moved by up to 0.3 Å in that relaxation, so a point further in may lie higher.", "in_rev-vdW-DF2": {"bonded": "it lies clear of the slab", "bonded_on_the_clean_face": "W to 2 Si and 1 W; Cl to 1 Si (×4)", "bonds_to_the_slab_Å": "none, and the nearest contact is 3.38 Å", "own_bonds_Å": {"W1–Cl2": 2.26, "W1–Cl3": 2.31, "W1–Cl4": 2.25, "W1–Cl5": 2.39, "W1–Cl6": 2.26}, "bader_charge_e": -0.37, "bader_charges_e": {"W1": 2.01, "Cl2": -0.44, "Cl3": -0.48, "Cl4": -0.44, "Cl5": -0.56, "Cl6": -0.45}, "work_function_eV": {"the_layer_alone": 4.12, "with_it": 5.31}, "moment_of_the_cell_μB": 1.39, "wavenumbers_cm-1": "8 15 22 27 50 51 82 87 136 137 153 162 167 279 342 374 385 388", "to_the_nearest_spectators_Å": ["Cl5–H(l) 2.68", "Cl5–H(l) 2.69", "Cl6–H(l) 2.86"], "structure_Å": "W1 0.00 0.00 5.04; Cl2 -2.15 0.67 5.13; Cl3 0.22 0.28 7.33; Cl4 0.55 -2.18 5.21; Cl5 -0.25 -0.31 2.69; Cl6 1.62 1.53 4.66; H(l) -0.78 -2.92 2.33; H(l) -2.86 -0.84 2.33; H(l) 2.76 0.33 2.32"}, "notes": ["WCl5* is bound differently on the clean face (W to 2 Si and 1 W; Cl to 1 Si (×4)), so the two faces' values are of unlike states."], "doubts": ["Some of these results are doubtful; see the notes after them."], "notes_on_the_results": {"doubts": ["In rev-vdW-DF2 1 of 6 starts of WCl5* didn't stay as they were. The lowest of those moved an atom of the surface by 1.8 Å, 1.07 eV above the given state."]}, "run_times": ["a search for a fragment's layers with the learned potential PET-MAD (156 atoms): 7,983 s on 16 vCPUs (AMD EPYC).", "anneals by molecular dynamics, and relaxations with a learned potential, and not DFT (108 atoms): 103 s on one shared H100.", "relaxations with a learned potential, and not DFT, 2 runs (108 to 114 atoms): 1 s each on one shared H100.", "rev-vdW-DF2 relaxation of a slab in our DFT code, 7 runs (108 to 114 atoms): 119 to 2,205 s each on 16 vCPUs (AMD EPYC, Intel Xeon).", "rev-vdW-DF2 single point on a slab in our DFT code, with a search for lower electronic states, 3 runs (108 atoms): 25 to 310 s each on 16 vCPUs (AMD EPYC).", "a search for a fragment's poses with the learned potential PET-MAD (90 atoms): 1,185 s on 16 vCPUs (AMD EPYC).", "a search for a fragment's poses among spectators with the learned potential PET-MAD (114 atoms): 955 s on 16 vCPUs (Intel Xeon).", "r²SCAN+rVV10 single point on a slab in our DFT code, with a search for lower electronic states (108 atoms): 475 s on 16 vCPUs (Intel Xeon).", "optB88-vdW single point on a slab in our DFT code, with a search for lower electronic states (108 atoms): 44 s on 16 vCPUs (AMD EPYC).", "RPBE single point on a slab in our DFT code, with a search for lower electronic states (108 atoms): 70 s on 16 vCPUs (Intel Xeon).", "rev-vdW-DF2 single point on a slab in our DFT code, with a search for lower electronic states, 2 runs (114 atoms): 162 to 266 s each on 32 vCPUs (AMD EPYC, Intel Xeon).", "rev-vdW-DF2 force constants of an adsorbate by finite differences in our DFT code (114 atoms): 1,895 s on 16 vCPUs (Intel Xeon).", "r²SCAN+rVV10 single point on a slab in our DFT code, with a search for lower electronic states, 2 runs (114 atoms): 219 to 339 s each on 32 vCPUs (AMD EPYC).", "optB88-vdW single point on a slab in our DFT code, with a search for lower electronic states, 2 runs (114 atoms): 136 to 176 s each on 32 vCPUs (AMD EPYC).", "RPBE single point on a slab in our DFT code, with a search for lower electronic states, 2 runs (114 atoms): 102 to 134 s each on 32 vCPUs (AMD EPYC).", "rev-vdW-DF2 relaxation with a molecule's height held in our DFT code, with the learned potential PET-MAD choosing the steps, 2 runs (114 atoms): 244 to 348 s each on 16 vCPUs (AMD EPYC)."]}